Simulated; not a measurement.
{"formula": "AgMgP2O7", "space_group": "C2", "property": "lattice thermal conductivity", "of": {"temperature_K": 300}, "method": {"name": "the phonons' Boltzmann equation with three-phonon, four-phonon and isotope scattering but none by spins, and wave-like tunnelling between branches, on forces from r²SCAN", "program": "The DFT code, phono3py 4.13 and FourPhonon 1.3, with our own scripts for the force constants", "known_error": "In our test of r²SCAN near 300 K on 44 crystals that are bonded in three dimensions, it lay typically 13% above single crystals' measured values and 50% above polycrystals', and one in ten was off by a factor of 2. None of those was a metal or a magnet, or held hydrogen."}, "notes": ["The crystal is taken as perfectly ordered, and any mixing of its elements on one kind of site, as in a solid solution, would usually lower the conductivity, and greatly if their masses differ widely.", "The conductivity is a mean over directions, for the perfect lattice as it is at 0 K, whether or not that survives to this temperature.", "The force constants were fitted to the forces in 70 randomly displaced supercells, with Born charges found by perturbation theory with PBEsol+U, on the crystal as relaxed in that, with a U of 5 eV on Ag.", "The forces are those of the antiferromagnetic state that was calculated, at 0 K. Heat that the spins carry is left out, and so is their scattering of phonons. That scattering would lower the lattice's part, above all where the spins are disordered. In our test at 300 K, MnF₂, MnO and MnTe, and NiO and Fe₂O₃ with a U, came out at 0.7 to 1.4 times their measured conductivities, but Cr₂O₃ at 3.4 times.", "The strongest bonds set the cubic forces' share, which says little of a loosely held atom.", "The carriers' medians are weighted by the heat that each mode carries, and that of the free path needn't be the product of the other two. These medians follow whichever modes still carry the heat, so more scattering can raise them.", "Branches are counted from the lowest at each wavevector.", "The phonons' mesh has 770 wavevectors, and a listed mode's share of the heat is that of all its equivalent wavevectors together. The modes nearest Γ also stand for the longer waves that the mesh misses, so their shares, and those of the lowest frequencies, depend on the mesh. The four-phonon rates are sampled at random, so the lifetime and share of a mode that is scattered mostly that way can be far off.", "Tunnelling between branches is in the conductivity, and is left out of the shares of the heat and of the medians.", "The heat capacity and the diffusivity too are the vibrations' alone.", "Wavevectors q are in the reciprocal axes of the conventional cell. After ≡ comes the shortest equivalent one.", "The remaining notes are on the crystal's structure and ground state.", "r²SCAN can choose the wrong magnetic order, or give one to a crystal that really has none."], "caution": "The crystal's structure or ground state is in some doubt; see the notes after the results.", "structure": {"cell": {"a": 6.718, "b": 8.455, "c": 4.556, "beta": 104.14}, "sites": [["Ag", "2a", 0, 0, 0], ["Mg", "2a", 0, 0.6193, 0], ["P", "4c", 0.2033, 0.2958, 0.4123], ["O", "2b", 0, 0.2341, 0.5], ["O", "4c", 0.1323, 0.8003, 0.2883], ["O", "4c", 0.1698, 0.4532, 0.2589], ["O", "4c", 0.2457, 0.1609, 0.2095]], "relaxed_in": "r²SCAN", "starting_structure": "a guess, made by putting other elements into another crystal's structure, and relaxing or resizing it with learned potentials"}, "values": {"conductivity_W_per_m_K": 3.2, "conductivity_by_axis_W_per_m_K": {"a": 2.6, "b": 2.9, "c": 3.5}, "principal_conductivities_W_per_m_K": [2.3, 2.9, 4.3], "isotopically_pure_conductivity_W_per_m_K": 3.2, "conductivity_in_100_nm_grains_W_per_m_K": 2.5, "conductivity_by_axis_within_one_100_nm_grain_W_per_m_K": {"a": 2.0, "b": 2.4, "c": 2.7}, "frequency_below_which_heat_is_carried_in_100_nm_grains_cm-1": {"50%": 94, "90%": 292}, "percent_of_heat_by_the_lowest_three_branches_in_100_nm_grains": 61, "lattice_thermal_diffusivity_mm2_per_s": 1.3, "isochoric_heat_capacity_MJ_per_m3_K": 2.42, "heat_carriers": {"median_free_path_nm": 13, "median_speed_km_per_s": 3.2, "median_lifetime_ps": 4.3, "percent_of_heat_capacity_that_carries_half_the_heat": 1.0}, "frequency_below_which_heat_is_carried_cm-1": {"50%": 78, "90%": 245}, "percent_of_heat_by_frequency_cm-1": {"0 to 50": 32, "50 to 100": 34, "100 to 150": 14, "150 to 200": 8, "200 to 250": 4, "250 to 300": 2, "300 to 350": 2, "350 to 400": 2, "over 400": 3}, "percent_of_heat_by_branch": {"1": 9, "2": 37, "3": 23, "4": 8, "5": 2, "6": 1, "7 to 33": 21}, "modes_that_carry_the_most_heat": [{"branch": 3, "at": "q = (0, 0, 1/11)", "equivalent_wavevectors": 2, "frequency_cm-1": 46, "speed_km_per_s": 6.5, "lifetime_ps": 21, "percent_of_heat": 4.4}, {"branch": 3, "at": "q = (1/7, 0, 0)", "equivalent_wavevectors": 2, "frequency_cm-1": 50, "speed_km_per_s": 6.6, "lifetime_ps": 17, "percent_of_heat": 4.1}, {"branch": 2, "at": "q = (0, 1/5, 1/11)", "equivalent_wavevectors": 4, "frequency_cm-1": 36, "speed_km_per_s": 3.4, "lifetime_ps": 30, "percent_of_heat": 3.4}, {"branch": 2, "at": "q = (1/7, 0, −1/11)", "equivalent_wavevectors": 2, "frequency_cm-1": 30, "speed_km_per_s": 3.2, "lifetime_ps": 58, "percent_of_heat": 3.2}, {"branch": 2, "at": "q = (1/7, 1/5, 0)", "equivalent_wavevectors": 4, "frequency_cm-1": 42, "speed_km_per_s": 3.8, "lifetime_ps": 18, "percent_of_heat": 2.5}, {"branch": 2, "at": "q = (1/7, 1/5, 1/11)", "equivalent_wavevectors": 4, "frequency_cm-1": 52, "speed_km_per_s": 3.8, "lifetime_ps": 20, "percent_of_heat": 2.4}, {"branch": 3, "at": "q = (0, 1/5, 0)", "equivalent_wavevectors": 2, "frequency_cm-1": 56, "speed_km_per_s": 6.8, "lifetime_ps": 7.7, "percent_of_heat": 2.2}, {"branch": 2, "at": "q = (0, 0, 1/11)", "equivalent_wavevectors": 2, "frequency_cm-1": 31, "speed_km_per_s": 4.5, "lifetime_ps": 22, "percent_of_heat": 2.2}], "heat_capacity_weighted_anharmonic_linewidth_percent_of_frequency": 2.8, "cubic_forces_at_classical_thermal_displacements_percent_of_harmonic": 13, "four_phonon_percent_of_heat_carrying_phonons_scattering": 18, "tunnelling_percent_of_conductivity": 10}, "ground_state": {"method": "r²SCAN", "program": "dft", "energy_above_hull_meV_per_atom": 1, "magnetic_order": "antiferromagnetic"}, "notes_on_the_results": {"notes": ["The direction of the lowest principal value lies 24° from a.", "The conductivity would be 25% higher without four-phonon scattering, and unchanged in the relaxation-time approximation.", "Our own correction for the longest sound waves, which phono3py's mesh samples poorly, gives 12% of the conductivity.", "The grains' walls are taken to scatter every phonon. The conductivity in grains includes 0.33 W/(m K) of tunnelling, which was calculated again with the walls' scattering added to the modes' widths. The values by axis within one grain include tunnelling.", "Tunnelling isn't calculated again for the mean values without four-phonon scattering and with one isotope of each element, but is held at 0.32 W/(m K).", "By the fitted force constants, the lowest optical mode at Γ is 68 cm⁻¹, with 64% of its kinetic energy on Ag, 22% on O and 12% on P; and the lowest mode of the waves that double the cell, at the zone-boundary point q = (1, 0, 0) ≡ (0, 1, 0), is 46 cm⁻¹, with 97% of its kinetic energy on Ag. A mode can be low because its atoms are heavy, so these shares needn't show which atom is held most loosely.", "A separate calculation of its harmonic spectrum, by frozen waves, found no imaginary mode at its own wavevectors.", "The remaining notes are on the crystal's structure and ground state.", "Without a U, the gap in r²SCAN of a compound with moments on an open d shell can be several times too narrow."]}, "run_times": {"this_property": ["Drawing of randomly displaced supercells: 3 s on 4 vCPUs (AMD EPYC).", "r²SCAN single point, 74 runs (spin-polarised): from 13 s (66 atoms, 6 k-points) to 1.7 min (110 atoms, 18 k-points) on 16 vCPUs, summing to 42 min.", "PBEsol+U single point, 4 runs (22 atoms, spin-polarised): from 10 s (24 k-points, light settings) to 20 s (45 k-points) on 4 vCPUs (AMD EPYC), summing to 58 s.", "PBEsol+U single point, 2 runs (22 atoms, spin-polarised): 15 s (144 k-points) and 22 s (192 k-points) on 16 vCPUs (AMD EPYC).", "PBEsol+U search for the lowest filling of the orbitals, 2 runs (22 atoms, 12 k-points, spin-polarised, light settings): 7 to 8 s each on 4 vCPUs (AMD EPYC).", "PBEsol+U relaxation (22 atoms, 96 k-points, spin-polarised, 6 steps): 21 s on 16 vCPUs (AMD EPYC).", "PBEsol+U single point with band energies, 3 runs (22 atoms, 144 k-points, spin-polarised): from 18 s (bands at 15 k-points) to 50 s (bands at 170 k-points) on 16 vCPUs (AMD EPYC), summing to 95 s.", "PBEsol+U DFPT permittivity and Born charges with their ground state (22 atoms, 144 k-points, further k-points of its own for the field's response, spin-polarised): 2.3 min on 16 vCPUs (AMD EPYC).", "phono3py and FourPhonon, phonon Boltzmann transport with three-phonon scattering and randomly sampled four-phonon processes, after a fit of force constants to given forces (11 atoms, 770 three-phonon q-points): 8.4 min on 16 vCPUs (AMD EPYC).", "Together these used 15 vCPU-hours."]}}